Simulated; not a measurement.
{"formula": "CuTaO3", "space_group": "C2/m", "property": "phonon spectrum", "method": {"name": "harmonic phonons by finite displacements in r²SCAN", "program": "The DFT code for the forces and phonopy 4.13 for the interpolation, with our own scripts for the force constants and sums", "known_error": "In our tests of r²SCAN on insulators without moments, the highest optical frequency at Γ, without any longitudinal shift, was typically 1.3% from the measured one (91 crystals) and the entropy at 298 K 1.2% (62), with nine in ten within about 6 and 4%, but one soft polar mode was 30% too low."}, "notes": ["The force constants are from frozen waves at 6 distinct wavevectors, on a superlattice that is at least 12 Å across.", "The LO–TO splitting is from Born charges and ε∞ found by perturbation theory with r²SCAN.", "The optical frequencies at Γ are without the shift of the longitudinal modes.", "The sums over the modes are given whether or not the crystal survives to each temperature, and leave out anharmonicity and thermal expansion.", "An instability between the calculated wavevectors could be missed, as could a weak one to a uniform strain.", "The Debye temperature is that of a Debye spectrum with the same mean frequency, and can lie far from the usual one, which rests on the sound waves.", "The dispersion's lines are in the reciprocal axes of the conventional cell, and run from Γ up to the wave that doubles the primitive cell. A point with * is interpolated, which is least sure for the lowest branches, and can make a real mode imaginary. At ζ = 0 the longitudinal modes have their shift for that direction.", "Wavevectors q are in the reciprocal axes of the conventional cell.", "The values leave out spin–orbit coupling.", "The remaining notes are on the crystal's structure and ground state.", "r²SCAN binds monovalent Cu in oxides too weakly against divalent Cu and the metal, by about 0.1 eV for each Cu atom in our test against measurement. So it makes Cu₂O unstable against CuO and Cu, though the real one is stable.", "r²SCAN puts Cu's and Ag's filled d levels too high, so such a compound's gap is typically 0.8 to 1.5 eV too narrow, and can close."], "caution": "The crystal's structure or ground state is in some doubt; see the notes after the results.", "structure": {"cell": {"a": 9.523, "b": 8.534, "c": 6.762, "beta": 90.21}, "sites": [["Cu", "4g", 0, 0.1542, 0], ["Cu", "4i", 0.2187, 0, 0.2034], ["Ta", "4h", 0, 0.2005, 0.5], ["Ta", "4i", 0.252, 0, 0.7294], ["O", "4i", 0.1287, 0, 0.4431], ["O", "4i", 0.3185, 0, 0.9793], ["O", "8j", 0.0958, 0.1631, 0.7588], ["O", "8j", 0.1312, 0.3386, 0.3915]], "relaxed_in": "r²SCAN", "starting_structure": "a calculated one from the Materials Project"}, "values": {"has_imaginary_modes": false, "highest_frequency_cm-1": 977, "optical_frequencies_at_gamma_cm-1": [44, 77, 83, 91, 92, 95, 95, 103, 105, 110, 116, 127, 128, 133, 164, 165, 165, 168, 189, 212, 225, 226, 236, 239, 249, 259, 264, 269, 271, 286, 299, 322, 355, 363, 369, 415, 422, 428, 437, 468, 482, 486, 499, 522, 524, 591, 600, 609, 610, 662, 679, 698, 796, 854, 856, 907, 924], "highest_longitudinal_frequency_at_gamma_cm-1": 955, "frequencies_at_zone_boundary_cm-1": {"q = (1, 0, 1/2)": [29, 49, 69, 73, 74, 81, 88, 90, 94, 97, 97, 104, 119, 125, 139, 145, 149, 155, 163, 173, 173, 182, 198, 217, 224, 232, 232, 238, 241, 254, 265, 273, 276, 318, 338, 345, 376, 392, 403, 420, 434, 455, 469, 473, 480, 515, 544, 584, 594, 599, 642, 659, 662, 681, 711, 802, 844, 847, 916, 961], "q = (0, 0, 1/2)": [29, 29, 49, 80, 83, 83, 85, 90, 95, 97, 105, 108, 119, 120, 125, 152, 153, 167, 169, 169, 173, 175, 185, 212, 224, 235, 248, 252, 260, 265, 273, 278, 288, 316, 335, 341, 347, 374, 396, 422, 422, 444, 464, 469, 473, 505, 525, 529, 584, 617, 625, 631, 659, 679, 706, 848, 856, 879, 908, 925], "q = (1, 0, 0)": [35, 50, 61, 71, 79, 81, 85, 90, 94, 95, 103, 104, 108, 121, 133, 137, 149, 149, 152, 152, 177, 184, 194, 208, 212, 234, 237, 247, 250, 251, 251, 266, 301, 309, 335, 362, 384, 386, 416, 424, 439, 453, 475, 475, 487, 514, 540, 590, 594, 606, 621, 655, 662, 682, 710, 807, 849, 850, 910, 977], "q = (1/2, 1/2, 0)": [37, 41, 61, 66, 81, 84, 87, 88, 92, 95, 102, 102, 116, 125, 138, 138, 144, 151, 152, 165, 177, 181, 190, 214, 236, 238, 243, 246, 250, 254, 266, 270, 277, 316, 340, 360, 372, 376, 414, 424, 436, 446, 476, 480, 482, 513, 543, 567, 591, 607, 614, 651, 661, 686, 697, 814, 844, 879, 932, 946], "q = (1/2, 1/2, 1/2)": [50, 54, 69, 70, 79, 79, 86, 89, 92, 97, 97, 98, 121, 123, 133, 154, 155, 165, 168, 170, 174, 183, 196, 211, 221, 226, 244, 248, 264, 265, 266, 269, 275, 308, 340, 346, 366, 376, 398, 420, 433, 452, 466, 471, 483, 515, 546, 566, 585, 606, 627, 656, 658, 687, 698, 805, 857, 865, 924, 934]}, "dispersion_cm-1": {"(ζ, 0, 0)": {"ζ = 0": [0, 0, 0, 44, 77, 83, 91, 92, 95, 95, 104, 105, 110, 116, 127, 131, 133, 164, 165, 165, 168, 189, 223, 225, 236, 239, 244, 249, 259, 269, 269, 271, 296, 299, 322, 363, 369, 378, 418, 422, 428, 437, 472, 482, 486, 522, 524, 587, 600, 609, 610, 617, 662, 679, 698, 836, 854, 856, 924, 949], "ζ = 1/2*": [36, 39, 60, 65, 82, 83, 86, 89, 95, 95, 97, 104, 107, 123, 123, 136, 142, 156, 156, 162, 170, 180, 212, 216, 228, 232, 244, 245, 255, 258, 263, 270, 291, 314, 330, 364, 368, 386, 417, 425, 429, 444, 479, 480, 481, 518, 529, 588, 598, 602, 615, 639, 662, 681, 702, 827, 849, 855, 915, 966], "ζ = 1": [35, 50, 61, 71, 79, 81, 85, 90, 94, 95, 103, 104, 108, 121, 133, 137, 149, 149, 152, 152, 177, 184, 194, 208, 212, 234, 237, 247, 250, 251, 251, 266, 301, 309, 335, 362, 384, 386, 416, 424, 439, 453, 475, 475, 487, 514, 540, 590, 594, 606, 621, 655, 662, 682, 710, 807, 849, 850, 910, 977]}, "(0, ζ, 0)": {"ζ = 0": [0, 0, 0, 44, 77, 83, 91, 93, 95, 95, 103, 105, 110, 116, 127, 128, 133, 164, 165, 165, 168, 189, 212, 225, 226, 236, 246, 249, 259, 264, 269, 271, 286, 322, 348, 355, 363, 369, 415, 422, 428, 468, 473, 482, 486, 499, 524, 556, 591, 609, 610, 662, 666, 679, 698, 796, 854, 907, 924, 938], "ζ = 1/2*": [27, 41, 45, 54, 83, 84, 86, 91, 94, 99, 102, 110, 116, 126, 126, 127, 147, 151, 156, 168, 176, 182, 200, 213, 221, 232, 242, 248, 256, 256, 268, 269, 277, 320, 338, 355, 376, 378, 414, 426, 438, 463, 471, 478, 487, 507, 531, 570, 590, 608, 613, 660, 663, 681, 701, 802, 848, 892, 909, 958], "ζ = 1": [35, 50, 61, 71, 79, 81, 85, 90, 94, 95, 103, 104, 108, 121, 133, 137, 149, 149, 152, 152, 177, 184, 194, 208, 212, 234, 237, 247, 250, 251, 251, 266, 301, 309, 335, 362, 384, 386, 416, 424, 439, 453, 475, 475, 487, 514, 540, 590, 594, 606, 621, 655, 662, 682, 710, 807, 849, 850, 910, 977]}, "(0, 0, ζ)": {"ζ = 0": [0, 0, 0, 44, 77, 83, 91, 92, 95, 95, 104, 105, 110, 116, 127, 128, 133, 164, 165, 166, 168, 189, 212, 225, 227, 236, 239, 249, 259, 269, 270, 271, 286, 299, 322, 363, 365, 369, 417, 422, 428, 437, 474, 482, 486, 500, 522, 524, 600, 609, 610, 638, 662, 679, 698, 854, 856, 872, 907, 924], "ζ = 1/4*": [18, 19, 48, 63, 80, 82, 91, 91, 95, 96, 99, 107, 113, 123, 126, 137, 138, 164, 165, 168, 170, 187, 209, 212, 224, 237, 244, 257, 259, 262, 267, 281, 284, 306, 327, 355, 357, 370, 406, 421, 426, 441, 471, 474, 478, 504, 524, 527, 590, 612, 619, 636, 660, 679, 702, 850, 856, 876, 907, 924], "ζ = 1/2": [29, 29, 49, 80, 83, 83, 85, 90, 95, 97, 105, 108, 119, 120, 125, 152, 153, 167, 169, 169, 173, 175, 185, 212, 224, 235, 248, 252, 260, 265, 273, 278, 288, 316, 335, 341, 347, 374, 396, 422, 422, 444, 464, 469, 473, 505, 525, 529, 584, 617, 625, 631, 659, 679, 706, 848, 856, 879, 908, 925]}}, "density_of_states": {"bin_width_cm-1": 50, "percent_of_modes": [3, 15, 9, 10, 9, 8, 4, 5, 5, 6, 4, 3, 4, 5, 1, 0, 3, 2, 3, 1]}, "mean_frequency_cm-1": 343, "mean_frequency_by_element_cm-1": {"Cu": 159, "Ta": 177, "O": 459}, "debye_temperature_of_the_mean_frequency_K": 657, "widest_gap_cm-1": 84, "branch_groups": [{"branches": 45, "range_cm-1": [0, 487], "kinetic_energy_percent": {"O": 49, "Ta": 26, "Cu": 26}}, {"branches": 8, "range_cm-1": [499, 669], "kinetic_energy_percent": {"O": 93}}, {"branches": 1, "range_cm-1": [678, 687], "kinetic_energy_percent": {"O": 96}}, {"branches": 1, "range_cm-1": [697, 712], "kinetic_energy_percent": {"O": 93}}, {"branches": 5, "range_cm-1": [796, 977], "kinetic_energy_percent": {"O": 96}}], "zero_point_energy_meV_per_atom": 63.7, "vibrational_free_energy_meV_per_atom": {"50 K": 63, "100 K": 61, "200 K": 48, "298 K": 28, "600 K": -71, "1000 K": -257}, "vibrational_entropy_J_per_K_mol_atoms": {"50 K": 2.6, "100 K": 7.5, "200 K": 16.3, "298 K": 23.4, "600 K": 38.4, "1000 K": 50.5}, "isochoric_heat_capacity_J_per_K_mol_atoms": {"50 K": 4.6, "100 K": 9.7, "200 K": 15.9, "298 K": 19.3, "600 K": 23.1, "1000 K": 24.2}, "isochoric_specific_heat_at_298_K_J_per_g_K": 0.33, "mean_on_site_force_constant_N_per_m": {"Cu": 161, "Ta": 531, "O": 250}, "rms_displacement_along_one_axis_at_298_K_Å": {"Cu": 0.114, "Ta": 0.082, "O": 0.105}, "rms_displacement_along_one_axis_at_0_K_Å": {"Cu": 0.049, "Ta": 0.03, "O": 0.059}, "rms_displacement_by_axis_at_298_K_Å": {"Cu": {"a": 0.118, "b": 0.13, "c": 0.089}, "Ta": {"a": 0.081, "b": 0.079, "c": 0.087}, "O": {"a": 0.102, "b": 0.115, "c": 0.097}}}, "ground_state": {"method": "r²SCAN", "program": "dft", "energy_above_hull_meV_per_atom": 42, "magnetic_order": "none"}, "notes_on_the_results": {"notes": ["The zone's boundary is listed only where a wave doubles the cell. The softest mode there has 52% of its kinetic energy on Ta, 28% on Cu and 20% on O. O moves furthest.", "The remaining notes are on the crystal's structure and ground state.", "Learned potentials relaxed some other structures of this formula and put them higher, and DFT didn't calculate them, so one may still be lower."]}, "run_times": {"this_property": ["r²SCAN single point, 149 runs: from 16 s (20 atoms, 128 k-points) to 82 s (40 atoms, 64 k-points) on 16 vCPUs (AMD EPYC), summing to 2.1 h.", "r²SCAN DFPT permittivity and Born charges with their ground state (20 atoms, 60 k-points, further k-points of its own for the field's response): 22 s on 16 vCPUs (AMD EPYC).", "phonopy, phonon spectrum and thermal properties from given force constants (20 atoms): 15 s on 4 vCPUs (Intel Xeon).", "phonopy, phonon density of states from given force constants (20 atoms): 5 s on 4 vCPUs (Intel Xeon).", "phonopy, phonon dispersion from given force constants (20 atoms): 2 s on 4 vCPUs (Intel Xeon).", "Together these used 33 vCPU-hours."]}}